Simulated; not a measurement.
{"material": "amorphous Mo₅₈Cu₂₃Zr₁₉", "nominal_atomic_percent": {"Cu": 23.0, "Mo": 58.0, "Zr": 19.0}, "how_its_cells_were_made": "The learned potential PET-MAD-S 1.6 cooled 6 melts of about 100 atoms (starting temperature 1900 to 2200 K) at 15 to 17 K/ps, with its pressure corrected to DFT's, to 45% of their starting temperature, and then to 300 K in a few ps. VASP, in r²SCAN at one k-point, without spin, then relaxed each glass's atoms and volume at 0 K. So fast a quench leaves more disorder than a real glass has, and the composition may really crystallise or unmix.", "cell": "Number 1 of 6. One cell's values scatter about the glass's.", "atoms_in_the_cell": {"Cu": 22, "Mo": 57, "Zr": 19}, "structure": {"method": "A learned potential's quench, relaxed in r²SCAN by VASP.", "cubic_cell_side_angstrom": 11.727, "positions_angstrom": {"Cu": [[0.2, 11.06, 1.83], [10.64, 4.86, 5.12], [6.78, 8.3, 5.74], [6.72, 3.59, 7.68], [8.55, 4.52, 6.47], [0.69, 1.15, 11.55], [11.14, 5.4, 2.53], [3.55, 0.39, 7.81], [1.43, 6.06, 10.95], [4.78, 10.8, 2.73], [6.54, 5.91, 6.18], [11.47, 9.23, 3.29], [11.46, 3.44, 1.07], [4.6, 8.9, 4.5], [1.17, 6.87, 3.68], [5.01, 5.46, 7.87], [10.62, 7.09, 4.18], [7.88, 6.07, 11.27], [3.52, 9.35, 6.86], [8.5, 6.14, 4.66], [8.26, 11.66, 8.3], [5.28, 7.97, 7.71]], "Mo": [[9.62, 7.81, 10.37], [2.13, 4.33, 7.14], [2.4, 9.52, 2.59], [8.68, 8.84, 3.92], [10.62, 0.74, 9.39], [8.33, 2.12, 9.69], [0.52, 1.75, 2.88], [10.81, 3.12, 10.34], [3.07, 7.74, 0.01], [4.92, 9.34, 0.64], [2.1, 10.23, 0.09], [9.02, 4.86, 9.29], [7.33, 6.55, 8.61], [2.7, 2.08, 5.93], [2.33, 2.82, 1.26], [11.66, 5.91, 8.91], [6.9, 3.95, 4.29], [1.17, 10.95, 9.36], [6.7, 11.2, 4.55], [5.49, 7.41, 10.29], [2.68, 0.37, 1.85], [8.82, 10.78, 10.69], [4.61, 4.03, 5.44], [7.84, 9.03, 8.62], [6.48, 8.74, 2.77], [10.63, 5.62, 11.41], [10.38, 9.89, 8.5], [1.72, 5.24, 1.48], [0.98, 11.39, 4.38], [7.46, 8.61, 11.63], [0.69, 6.25, 6.41], [1.6, 3.64, 10.33], [9.54, 9.48, 1.48], [0.62, 8.24, 10.04], [3.82, 5.17, 11.72], [4.77, 0.09, 0.16], [8.55, 10.29, 6.09], [7.56, 1.74, 3.14], [5.76, 6.69, 1.04], [1.25, 11.26, 6.86], [11.16, 10.3, 11.28], [5.74, 1.25, 9.23], [4.5, 2.75, 0.08], [6.56, 4.23, 1.59], [4.26, 4.69, 2.82], [10.6, 0.44, 6.72], [1.88, 8.93, 4.99], [6.11, 6.45, 3.72], [8.75, 3.68, 0.35], [2.99, 1.04, 10.38], [3.47, 7.13, 2.54], [1.08, 8.45, 7.63], [6.4, 10.69, 10.22], [0.07, 2.26, 5.34], [1.25, 1.85, 8.52], [5.33, 1.76, 6.14], [7.09, 1.75, 0.22]], "Zr": [[9.61, 7.04, 7.12], [9.87, 1.0, 0.81], [8.2, 1.67, 6.15], [3.64, 11.35, 4.98], [9.63, 3.29, 3.28], [8.72, 6.6, 1.95], [7.28, 11.08, 1.67], [6.31, 4.24, 10.29], [10.96, 9.31, 5.77], [2.94, 6.59, 8.85], [1.68, 4.22, 4.12], [10.81, 3.53, 7.52], [3.77, 9.78, 9.49], [5.9, 10.75, 7.11], [9.86, 0.01, 3.83], [3.6, 6.65, 5.6], [4.81, 1.89, 3.07], [0.22, 7.84, 1.14], [3.95, 3.14, 8.58]]}}, "density": {"method": "The volume that VASP's r²SCAN gave after the learned potential's quench.", "known_error": "Against 31 measured amorphous metals it was 3% high on average, and its root-mean-square error in a change was 9%.", "g_per_cm3": 8.86}, "resistivity": {"method": "Calculated by the Kubo–Greenwood formula, in r²SCAN without spin, by our plane-wave PAW DFT code, at 500 eV on a shifted 3×3×3 mesh. The formula's delta function is broadened to a half-width of 0.1 eV at 1/e of its height. The conductivity is averaged over the axes. The structure is VASP's relaxed one, with no thermal motion, so the temperature enters only by the Fermi function. Spin–orbit coupling, localisation beyond the cell, and a real sample's impurities, voids and surfaces are left out.", "known_error": "It narrowly missed our bar on 93 measured amorphous metals with under 40% of Mn, Fe and Co. It was about 10% low on average, and the root-mean-square error of the logarithm was 26% (32% among films), against 53% for one constant. By a split made afterwards, the 71 that are based on transition metals give 21% against 28%, with 83% of clearly different pairs in the right order, where our bar is 85%. All ten that measure over 300 µΩ cm came out at 0.4 to 0.7 of that. Only one of the 93 held nitrogen, and none was a boride or phosphide of an early transition metal.", "at_300_k_microohm_cm": 126.0, "at_other_broadenings_microohm_cm": {"0.05 eV": 121.0, "0.2 eV": 125.0, "0.4 eV": 120.0}, "notes_on_the_results": {"cautions": ["Among the checked alloys that were calculated at 100 to 200 µΩ cm, one constant did as well as this method (22%), so a small difference from another such alloy may not be real."]}}, "density_of_states": {"method": "Our sums over the same levels, in r²SCAN without spin, by our plane-wave PAW DFT code, each broadened by exp(−x²/s²) with s = 0.15 eV, and counting both spins.", "known_error": "It wasn't checked against measurements. A measured Sommerfeld coefficient is larger than the bare one, by the electrons' coupling to vibrations and spins.", "at_the_fermi_level_per_ev_and_atom": 0.8}, "run_times": ["r²SCAN ground state and Kubo–Greenwood sums in our DFT code (98 atoms): 402 s on 16 vCPUs (AMD EPYC)."]}